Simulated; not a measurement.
{"formula": "Sc2CrAl3", "space_group": "P6_3/mmc", "property": "orbital make-up of the electronic states", "method": {"name": "r²SCAN, with Löwdin's projections of the states", "program": "our DFT code", "known_error": "In our tests on 61 crystals, our DFT code and VASP agreed within 0.05 eV on a centre and 1 point on a share nine times in ten, but another choice of orbitals often changes a share by 10 to 60% of itself, and typically moves a centre by 0.1 eV, or by 0.3 for an early metal's d and 0.7 for a metal's p."}, "notes": ["Our DFT code projects the states on free atoms' orbitals, made orthogonal by Löwdin's method, and our own script averages over energy, so counts and shares are approximate.", "A shell's centre is the mean energy of the middle 80% of its filled states, over all its element's atoms, and its marks are the means around their 10% and 90% points. Its count includes its share of the bonds, so a formally empty shell has one too.", "Energies are from the Fermi level, and states are counted down to −17 eV. A shell may have gaps between its marks, so its centre is a mean and needn't be a level. Weight in a distant band can pull a mark far out, and the centre too.", "Densities of states are of both spins, and are converged to about 5%, except beside narrow peaks and in dips. Those at the Fermi level are averaged over about 0.1 eV, so beside a steep edge they take in its tail.", "The rest of the states lies in shells that aren't named, such as most elements' outer s, or in no orbital, as between the atoms. Most metals' empty p shells aren't projected on, so their neighbours' counts and shares take in part of that weight.", "The d shell of Sc is wide enough to take in part of the neighbours' states, so its weight in the filled states and at the Fermi level can be too high.", "The remaining notes are on the crystal's structure and ground state.", "r²SCAN can give a metal moments that are too large, or that the real one lacks, and can choose the wrong order."], "values": {"filled_shells": {"Sc 3d": {"electrons_per_atom": 1.8, "centre_eV": -1.49, "lower_mark_eV": -4.3, "upper_mark_eV": -0.3}, "Cr 3d": {"electrons_per_atom": 5.0, "centre_eV": -2.03, "lower_mark_eV": -3.5, "upper_mark_eV": -0.8}, "Al 3p": {"electrons_per_atom": 2.5, "centre_eV": -2.95, "lower_mark_eV": -6.6, "upper_mark_eV": -0.7}}, "states_at_the_fermi_level_per_eV_per_atom": 0.31, "mean_states_per_eV_per_atom_in_ranges_from_the_fermi_level": {"−1.5 to 0 eV": 0.66, "−0.3 to 0 eV": 0.44, "0 to 0.3 eV": 0.33, "0 to 1.5 eV": 0.76}, "shares_at_the_fermi_level_percent": {"Sc 3d": 55, "Al 3p": 17, "Cr 3d": 15, "the rest": 13}, "states_at_the_fermi_level_per_eV_per_atom_of_its_element": {"Sc 3d": 0.51, "Cr 3d": 0.29, "Al 3p": 0.1}}, "structure": {"cell": {"a": 5.391, "c": 8.559}, "sites": [["Sc", "4f", "1/3", "2/3", 0.0582], ["Cr", "2a", 0, 0, 0], ["Al", "6h", 0.832, 0.664, 0.25]], "relaxed_in": "r²SCAN", "starting_structure": "a calculated one from the Alexandria database"}, "ground_state": {"method": "r²SCAN", "program": "our DFT code", "energy_above_hull_meV_per_atom": 0, "magnetic_order": "ferromagnetic"}, "notes_on_the_results": {"notes": ["Within 1.5 eV of the Fermi level the density of states, per eV and atom and averaged over about 0.1 eV, is highest (0.99) at +0.65 eV. Within 1.5 eV of the Fermi level it is lowest (0.28) at +0.05 eV."]}, "run_times": {"this_property": ["Our DFT code, r²SCAN single point with density of states (12 atoms, 256 k-points, 1,568-point k-mesh for the density of states, spin-polarised): 29 s on 16 vCPUs (AMD EPYC)."]}}